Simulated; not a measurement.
{"series": "the N 1s line of N that is bonded to five Ta and one Hf at an interface, from that of the TaN electrode there, by the stack", "what_changes": "the stack, and the atom's own place and strain", "about": "These values are gathered from the members' own records, and the series may have further members that aren't given here. A pair of members is compared in the methods that have both. The methods disagree on it if two put it in opposite orders, each by more than any stated margin, and it's otherwise too close to tell if one is within that margin. Signs are counted likewise. A percentage is null where the mean size is within the margin. Agreement between methods doesn't show that they're right.", "quantities": [{"quantity": "its shift, in eV", "methods_and_checks": ["XPS binding energies by ΔSCF in VASP 6.6.1, with plane waves to 420 eV and PAW potentials, in the meta-GGA r²SCAN, the meta-GGA LAK and the GGA PBEsol, each self-consistent. A binding energy is the total energy with one core electron taken from one atom, less the ground state's, with the atoms held. The valence electrons relax about the hole. The hole is spherical and has no spin, and the other core electrons are frozen, so there are no multiplets, spin–orbit splittings, satellites or widths. The structures were relaxed beforehand in our DFT code's r²SCAN. The runs have the one k-point (¼, ¼, 0), 0.2 eV of Gaussian smearing and no spin. The electron goes to the Fermi level, so the cell stays neutral. The hole's periodic images are removed by this study's own model of a Gaussian charge between grounded plates, with the oxide's calculated optical permittivity. The metal's electrons screen the hole, partly on its own atom, whose gain is counted in the bands within about 1 eV of the Fermi level. Holes are made only in the metal and within about 5.5 Å of it, since in so small a cell a further one and its images can pull the oxide's conduction band down to the Fermi level. Each binding energy is calculated as a difference from the same line in a gas, and put on an absolute scale by the measured N 1s at 405.56 eV in NH₃ (as given in Huang, J. Chem. Theory Comput., 20, 7990, 2024). A shift uses no measured value. Against measurements, this study's HSE06 values (r²SCAN's at metals) were off on average by 0.32 eV (28.4%) in 55 shifts of atoms at interfaces or defects (with the right sign in 50 of the 51 of 0.3 eV or more), 0.33 eV (12.1%) in 16 shifts between layers (with the right sign in 16 of the 16 of 0.3 eV or more) and 0.42 eV (42% of a typical shift of 1 eV) in 38 lines counted from another element's or from a metal's Fermi level. Our marks are 25% with nine right signs in ten for each of the first two groups, and 0.5 eV for the third. By those, the first misses. Without GeO₂'s values, whose miss led us to change Ge's PAW file, the first group was 0.29 eV (26.6%) off, and the first misses. 49 more measured values have no calculated one. A measured peak's assignment to a bonding is itself often inferred, and some were measured on another shell, as Ga's and Ge's 3d. As a test of the frozen core, HSE06's shifts between gas molecules were set against all-electron ΔSCF in PySCF: N 1s was, on average over 5 shifts, 0.07 eV (2%) off. Each value is one atom's, in one small model, and atoms of one bonding differ by a few tenths of an eV in a glass. The core is frozen but for the hole."], "members": [{"member": "N108 in a stack of amorphous HfO₂ between TaN(001) electrodes with 4.8 more O per nm², in the electrode's outer plane at interface 1", "r²SCAN": -0.38, "LAK": -0.4, "PBEsol": -0.36}, {"member": "N18 in a stack of amorphous HfO₂ between TaN(001) electrodes, in the electrode's outer plane at interface 2", "r²SCAN": -0.05, "LAK": -0.07, "PBEsol": -0.05}, {"member": "N2 in a stack of amorphous HfO₂ between TaN(001) electrodes, in the electrode's outer plane at interface 2", "r²SCAN": -0.4, "LAK": -0.42, "PBEsol": -0.38}, {"member": "N9 in a stack of monoclinic HfO₂(001) between TaN(001) electrodes, in the electrode's outer plane at interface 2", "note": "The electrode has drawn O outwards, so that the oxide's outer layers are rebuilt and have O vacancies of their own. ", "r²SCAN": 0.26, "LAK": 0.24, "PBEsol": 0.25}], "agreement": {"margin": 0.1, "all methods": {"on_each_member's_sign": {"agree": 3, "disagree": 0, "too_close_to_tell": 1}, "on_each_pair's_order": {"agree": 5, "disagree": 0, "too_close_to_tell": 1}}, "LAK against r²SCAN": {"on_each_member's_sign": {"agree": 3, "disagree": 0, "too_close_to_tell": 1}, "on_each_pair's_order": {"agree": 5, "disagree": 0, "too_close_to_tell": 1}, "mean_difference": -0.02, "mean_absolute_difference_as_percent_of_the_mean_size": 7.3, "mean_absolute_difference_in_changes_between_members_as_percent_of_their_mean_size": 0.0}, "PBEsol against r²SCAN": {"on_each_member's_sign": {"agree": 3, "disagree": 0, "too_close_to_tell": 1}, "on_each_pair's_order": {"agree": 5, "disagree": 0, "too_close_to_tell": 1}, "mean_difference": 0.0075, "mean_absolute_difference_as_percent_of_the_mean_size": 4.6, "mean_absolute_difference_in_changes_between_members_as_percent_of_their_mean_size": 4.8}}}]}